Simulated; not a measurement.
{"material": "amorphous SiO₂/largely crystalline HfO₂ with an oxide layer of 50% Ag and 50% Sr, at 10.9×10¹⁴ cations/cm²", "family": "thinner and thicker dipole layers between amorphous silica and largely crystalline hafnia", "design": {"dopant": "Ag", "codopant": "Sr", "share": 50, "cations": 12}, "added_cations_1e14_per_cm2": {"Ag": 5.44, "Sr": 5.44}, "method": "Learned potentials made this structure. NEP89 quenched the two films, and PET-MAD relaxed them, and then, with every mass set to 25 u, melted the middle of the stack at 5000 K, held it at 3200 K for 4.5 ps, cooled it to 1400 K in 9 ps and then to 100 K, and relaxed it. r²SCAN at 500 eV (PAW, Γ point, dipole correction) then relaxed it for up to 12 steps, towards 0.12 eV/Å. Atoms tagged 0 stayed where the potentials put them, and those tagged 2 moved as one body. The undoped stacks' and crystalline oxides' values were calculated beforehand in the DFT code, with the same PAW files. A threshold shift is the vacuum step of a blank, which is the same stack with a layer of HfO₂, less this stack's. The blank's layer has as many cations as this one. What HSE06 adds to the blank is taken from a blank with eight. No cell was tested for whether bonds still join the silica to the hafnia.", "check_against_measurements": "At this dose the method failed its check. With La, Al and Y, mean shifts from the blank were 0.37 V off, where predicting no shift gives 0.29, though the three came out in the measured order. From the stack with no layer, which wasn't the check's zero, they were 0.20 V off. The measured values were interpolated or scaled from other doses, and the other elements and quantities are unchecked at this one. No measured shift was compared for Ag. Measured with Sr alone, in other stacks: the most negative of five caps of unknown dose (Kirsch et al., Applied Physics Letters, 2008), whose shifts were 0.25 to 0.6 V in size (Sivasubramani et al., VLSI Symposium 2007).", "limits": "There is no silicon channel, gate metal or fixed charge, and the layer was put at the interface by hand. The potentials have no explicit long-range electrostatics. PET-MAD's energies favour large dipoles more than r²SCAN's do, so it probably exaggerates differences between layers. The slab's free faces can set its gap. The melt's height is fixed by an assumed volume for each oxide, which the added thickness mostly repeats.", "note": "This is one small glass. Its step scatters from glass to glass by 0.6 to 1.2 V, depending on the layer, so only the mean of many is a prediction. A state's shares are as the DFT code divides it among the atoms, and another division would give other shares.", "zero_of_the_shifts": "The blank only adds HfO₂ to HfO₂, which should shift nothing, yet its vacuum step lies 0.41 ± 0.05 V from that of the stack with no layer, for an unknown cause. So the zero of these shifts is unsure by about that much, and those from the blank were mostly more negative than the measured ones.", "threshold_shift_of_all_cells_V": {"mean": -1.502, "standard_error": 0.084, "cells": 121, "mean_from_the_stack_with_no_layer": -1.075}, "r2SCAN": {"vacuum_step_hafnia_less_silica_eV": -0.738, "slab_gap_eV": 1.218, "highest_filled_state_shares": {"Si": 0.01, "O": 0.53, "Hf": 0.0, "Sr": 0.03, "Ag": 0.43}, "lowest_empty_state_shares": {"Si": 0.04, "O": 0.34, "Hf": 0.0, "Sr": 0.01, "Ag": 0.61}, "threshold_shift_V": -1.084, "largest_force_left_eV_per_angstrom": 0.079, "dopants": {"Ag": {"effective_coordination_number": 2.73, "oxygen_bond_angstrom": 2.264, "share_of_its_oxygens_on_Si": 0.64, "share_of_its_oxygens_on_Hf": 0.43}, "Sr": {"effective_coordination_number": 4.89, "oxygen_bond_angstrom": 2.516, "share_of_its_oxygens_on_Si": 0.46, "share_of_its_oxygens_on_Hf": 0.58}}, "Si_O_Si_bridges": 42, "oxygens_on_one_Si": 12, "O_O_bonds": 0}, "structure_from_the_learned_potentials": {"cell_angstrom": [10.5, 10.5, 30.0], "elements": "Si Si Si O O O O O Si O O O O O O O O O Si O Si O O O Si O O O O O Si O Si O O Si Si O Si Si Si O O O Si O O O Si O O Si O Si Si O O O O O O O O Si O O O Si Si O Si Si Hf O O Hf Hf O Hf O O O O O O Hf O Hf O Hf Hf O O Hf Hf O O O O Hf O O Hf O O O O Hf Hf Hf O Hf O O O O O Hf O O O O O Hf O Hf Hf O Hf O O O Hf O Hf O O O O O Hf O O O O O O Sr O O Sr Ag O Sr Ag Sr Ag O Ag O Ag Ag Sr O Sr", "tags": "101000110010010110110100101010110101100011110110011011010001100101011000122122212221121222221212122211121121112211112121112121221111222221211121111111111111111111111", "positions_angstrom": [[4.477, 7.906, 11.515], [5.356, 6.507, 5.95], [5.483, 1.697, 9.299], [4.18, 5.397, 5.788], [1.628, 4.806, 5.717], [1.114, 8.47, 7.884], [4.714, 2.708, 10.307], [8.142, 3.562, 12.862], [8.049, 5.33, 6.161], [6.78, 2.412, 8.614], [0.308, 4.185, 11.771], [6.089, 2.103, 6.097], [2.906, 4.525, 8.013], [5.094, 6.615, 12.247], [0.042, 10.028, 6.085], [9.652, 7.694, 17.015], [4.821, 4.033, 12.553], [6.75, 5.894, 5.356], [2.771, 5.629, 9.2], [4.902, 9.227, 12.299], [1.043, 8.726, 6.291], [5.251, 7.987, 9.997], [2.514, 9.02, 5.732], [9.442, 9.755, 8.418], [1.101, 1.72, 9.464], [4.476, 9.098, 7.636], [2.843, 7.835, 11.376], [7.927, 3.803, 6.67], [2.6, 2.947, 11.806], [8.487, 1.21, 6.866], [0.344, 4.549, 10.197], [2.415, 0.898, 9.629], [0.017, 8.71, 9.041], [8.834, 8.34, 14.095], [3.513, 2.834, 6.076], [3.916, 3.728, 11.246], [0.947, 2.709, 12.118], [0.571, 7.324, 5.631], [4.574, 1.642, 6.449], [4.758, 7.742, 8.47], [8.002, 5.106, 13.206], [3.919, 5.698, 14.476], [6.052, 0.602, 10.342], [6.054, 2.793, 17.149], [0.358, 5.767, 6.07], [1.05, 3.363, 9.374], [0.663, 9.009, 10.481], [5.62, 6.753, 7.532], [9.351, 6.058, 8.596], [1.317, 5.831, 9.908], [9.317, 4.899, 9.718], [4.083, 9.208, 6.055], [3.682, 5.082, 10.425], [9.418, 7.079, 13.253], [9.804, 0.37, 7.289], [9.491, 7.477, 9.332], [4.896, 7.964, 5.33], [0.142, 5.61, 7.691], [4.504, 1.344, 8.054], [0.368, 1.636, 11.015], [8.32, 6.405, 12.192], [0.369, 1.413, 7.993], [4.37, 0.25, 5.631], [5.023, 5.443, 13.373], [9.456, 5.36, 5.335], [0.354, 7.353, 12.568], [3.315, 7.041, 8.636], [1.383, 8.483, 11.893], [5.072, 4.105, 17.254], [8.207, 6.273, 7.482], [3.06, 4.377, 6.389], [7.349, 2.369, 7.078], [8.286, 8.989, 16.027], [9.963, 5.169, 24.614], [6.466, 7.976, 24.669], [8.078, 10.396, 20.494], [1.216, 9.127, 24.238], [9.965, 10.419, 24.615], [8.213, 3.877, 24.242], [4.805, 3.969, 18.939], [1.215, 7.658, 22.847], [1.213, 5.133, 22.656], [2.963, 5.17, 24.609], [9.967, 6.308, 20.942], [6.197, 9.245, 20.227], [2.965, 1.294, 23.139], [6.567, 9.793, 15.275], [8.216, 9.126, 24.242], [6.461, 2.727, 24.67], [6.464, 1.29, 23.144], [1.214, 3.878, 24.237], [8.212, 2.406, 22.856], [6.541, 6.399, 20.988], [2.965, 6.544, 23.139], [8.302, 4.837, 20.509], [4.723, 10.383, 22.657], [0.908, 8.728, 19.402], [2.965, 7.98, 24.665], [4.72, 5.134, 22.658], [4.715, 3.877, 24.24], [4.699, 1.234, 18.995], [2.978, 6.009, 20.922], [1.363, 10.415, 20.439], [8.215, 7.656, 22.853], [9.983, 0.659, 20.868], [8.233, 6.202, 18.947], [8.214, 5.13, 22.659], [6.722, 7.622, 19.181], [9.979, 7.367, 18.958], [3.07, 2.16, 18.205], [4.717, 7.658, 22.851], [9.962, 1.291, 23.142], [6.462, 3.851, 20.829], [8.008, 3.696, 18.81], [1.524, 0.838, 18.685], [1.182, 6.158, 18.903], [8.214, 10.381, 22.66], [6.483, 2.491, 19.258], [6.464, 5.168, 24.616], [2.988, 1.139, 16.495], [2.936, 1.102, 21.068], [10.273, 3.622, 16.468], [1.213, 10.383, 22.655], [2.755, 7.541, 19.105], [9.968, 7.979, 24.665], [4.65, 10.495, 20.579], [4.718, 9.127, 24.24], [1.212, 2.406, 22.848], [1.132, 4.843, 20.49], [1.948, 3.455, 19.351], [6.431, 1.159, 21.044], [8.582, 8.664, 19.684], [6.466, 6.541, 23.143], [4.715, 2.408, 22.85], [9.964, 6.542, 23.141], [6.465, 10.417, 24.618], [2.966, 10.42, 24.608], [9.97, 3.736, 20.586], [2.962, 2.73, 24.663], [1.697, 9.651, 12.894], [4.911, 5.261, 20.532], [4.763, 6.835, 19.138], [9.965, 2.729, 24.667], [7.857, 1.014, 18.908], [9.242, 5.707, 14.237], [2.905, 8.143, 17.298], [6.574, 5.401, 13.971], [8.323, 5.128, 16.677], [3.203, 9.129, 20.301], [3.554, 3.742, 16.826], [1.848, 4.045, 15.176], [9.362, 2.78, 14.702], [0.895, 2.379, 13.655], [1.314, 9.914, 16.497], [7.21, 2.018, 11.682], [9.994, 2.306, 18.468], [4.832, 0.348, 15.847], [6.9, 8.108, 17.298], [6.914, 9.192, 13.031], [9.365, 0.045, 16.424], [7.428, 9.375, 10.038], [7.563, 1.422, 16.238], [4.832, 7.455, 16.01], [5.816, 5.428, 16.843], [3.332, 0.469, 11.743]]}, "structure_after_r2SCAN": {"cell_angstrom": [10.5, 10.5, 30.0], "elements": "Si Si Si O O O O O Si O O O O O O O O O Si O Si O O O Si O O O O O Si O Si O O Si Si O Si Si Si O O O Si O O O Si O O Si O Si Si O O O O O O O O Si O O O Si Si O Si Si Hf O O Hf Hf O Hf O O O O O O Hf O Hf O Hf Hf O O Hf Hf O O O O Hf O O Hf O O O O Hf Hf Hf O Hf O O O O O Hf O O O O O Hf O Hf Hf O Hf O O O Hf O Hf O O O O O Hf O O O O O O Sr O O Sr Ag O Sr Ag Sr Ag O Ag O Ag Ag Sr O Sr", "tags": "101000110010010110110100101010110101100011110110011011010001100101011000122122212221121222221212122211121121112211112121112121221111222221211121111111111111111111111", "positions_angstrom": [[4.539, 7.924, 11.474], [5.356, 6.507, 5.95], [5.492, 1.674, 9.286], [4.18, 5.397, 5.788], [1.628, 4.806, 5.717], [1.114, 8.47, 7.884], [4.755, 2.676, 10.308], [8.163, 3.559, 12.592], [8.049, 5.33, 6.161], [6.78, 2.412, 8.614], [0.36, 4.156, 11.765], [6.089, 2.103, 6.097], [2.906, 4.525, 8.013], [5.21, 6.592, 12.062], [0.042, 10.028, 6.085], [9.812, 7.874, 16.559], [4.837, 4.023, 12.514], [6.75, 5.894, 5.356], [2.783, 5.625, 9.197], [4.912, 9.213, 12.323], [1.043, 8.726, 6.291], [5.288, 8.044, 9.959], [2.514, 9.02, 5.732], [9.442, 9.755, 8.418], [1.122, 1.71, 9.448], [4.476, 9.098, 7.636], [2.899, 7.856, 11.327], [7.927, 3.803, 6.67], [2.627, 2.924, 11.734], [8.487, 1.21, 6.866], [0.36, 4.536, 10.19], [2.437, 0.888, 9.61], [0.017, 8.71, 9.041], [8.877, 8.376, 13.719], [3.513, 2.834, 6.076], [3.944, 3.707, 11.213], [0.998, 2.672, 12.088], [0.571, 7.324, 5.631], [4.574, 1.642, 6.449], [4.758, 7.742, 8.47], [8.033, 5.094, 12.964], [3.942, 5.861, 14.255], [6.027, 0.524, 10.282], [6.172, 3.034, 16.707], [0.358, 5.767, 6.07], [1.051, 3.351, 9.356], [0.688, 9.026, 10.471], [5.62, 6.753, 7.532], [9.351, 6.058, 8.596], [1.333, 5.817, 9.908], [9.337, 4.887, 9.704], [4.083, 9.208, 6.055], [3.71, 5.059, 10.392], [9.433, 7.051, 12.994], [9.804, 0.37, 7.289], [9.498, 7.477, 9.33], [4.896, 7.964, 5.33], [0.142, 5.61, 7.691], [4.504, 1.344, 8.054], [0.39, 1.608, 10.99], [8.344, 6.374, 11.931], [0.369, 1.413, 7.993], [4.37, 0.25, 5.631], [5.082, 5.473, 13.237], [9.456, 5.36, 5.335], [0.428, 7.241, 12.408], [3.315, 7.041, 8.636], [1.427, 8.435, 11.848], [5.088, 4.264, 16.849], [8.207, 6.273, 7.482], [3.06, 4.377, 6.389], [7.349, 2.369, 7.078], [8.417, 9.098, 15.626], [10.098, 5.278, 24.144], [6.601, 8.085, 24.199], [8.209, 10.52, 20.02], [1.352, 9.236, 23.768], [10.1, 10.528, 24.145], [8.349, 3.985, 23.773], [4.856, 4.08, 18.527], [1.35, 7.766, 22.378], [1.348, 5.242, 22.186], [3.099, 5.278, 24.139], [10.093, 6.419, 20.469], [6.345, 9.38, 19.79], [3.1, 1.402, 22.669], [6.65, 9.894, 14.877], [8.352, 9.235, 23.772], [6.597, 2.835, 24.2], [6.599, 1.399, 22.675], [1.349, 3.986, 23.767], [8.347, 2.514, 22.386], [6.687, 6.52, 20.529], [3.101, 6.652, 22.669], [8.431, 4.958, 20.061], [4.858, 10.491, 22.187], [1.029, 8.758, 19.123], [3.101, 8.088, 24.195], [4.855, 5.242, 22.188], [4.85, 3.986, 23.77], [4.828, 1.336, 18.502], [3.087, 6.124, 20.46], [1.497, 10.523, 19.974], [8.35, 7.765, 22.383], [10.111, 0.78, 20.398], [8.36, 6.32, 18.485], [8.349, 5.239, 22.189], [6.858, 7.751, 18.76], [10.11, 7.476, 18.496], [3.154, 2.209, 17.747], [4.852, 7.766, 22.381], [10.098, 1.4, 22.672], [6.565, 3.989, 20.38], [8.129, 3.793, 18.397], [1.624, 0.909, 18.211], [1.304, 6.253, 18.402], [8.349, 10.49, 22.19], [6.576, 2.632, 18.826], [6.599, 5.276, 24.146], [3.097, 1.222, 16.014], [3.076, 1.227, 20.597], [10.3, 3.791, 16.146], [1.348, 10.491, 22.185], [2.855, 7.673, 18.635], [10.103, 8.087, 24.196], [4.785, 10.622, 20.109], [4.854, 9.236, 23.77], [1.348, 2.515, 22.378], [1.259, 4.952, 20.008], [2.042, 3.542, 18.88], [6.559, 1.302, 20.577], [8.716, 8.793, 19.207], [6.601, 6.649, 22.673], [4.85, 2.516, 22.38], [10.099, 6.651, 22.671], [6.6, 10.526, 24.148], [3.101, 10.528, 24.138], [10.094, 3.858, 20.151], [3.098, 2.838, 24.193], [1.702, 9.538, 12.955], [5.022, 5.408, 20.072], [4.88, 7.006, 18.728], [10.1, 2.837, 24.197], [7.946, 1.127, 18.434], [9.267, 5.705, 13.985], [2.955, 8.297, 16.84], [6.642, 5.389, 13.793], [8.248, 5.134, 16.311], [3.357, 9.277, 19.788], [3.601, 3.82, 16.399], [1.776, 4.38, 14.946], [9.401, 2.748, 14.443], [1.008, 2.296, 13.61], [1.414, 10.065, 15.617], [7.23, 1.898, 11.633], [10.114, 2.392, 18.054], [4.928, 0.491, 15.391], [7.024, 8.236, 16.876], [7.052, 9.644, 12.675], [9.462, 0.199, 15.901], [7.45, 9.374, 9.86], [7.531, 1.466, 15.916], [4.934, 7.722, 15.599], [5.769, 5.636, 16.493], [3.34, 0.451, 11.756]]}, "run_times": ["melt and quench of 2 cells with the learned potential PET-MAD, 64 runs (165 atoms): 2,866 to 7,043 s each on 4 vCPUs (AMD EPYC, Intel Xeon).", "r²SCAN relaxation, 124 runs (165 atoms): 115 to 1,288 s each on 16 vCPUs (AMD EPYC, Intel Xeon).", "HSE06 single point, 4 runs (165 atoms): 513 to 999 s each on 16 vCPUs (AMD EPYC, Intel Xeon)."]}